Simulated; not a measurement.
{"formula": "C8H12F6N4O6S2Zn", "space_group": "P-1", "property": "relaxed structure and formation energy", "method": {"name": "r²SCAN+rVV10", "program": "dft", "known_error": "On molecular and organic crystals with hydrogen in our tests, none with a Hubbard U, it put 14 formation energies 0.1 eV per atom below their measured enthalpies, and made volumes 5% too small, on average. Its competing phases and elements may have used any of our builds. Put on one zero, their energies agreed within 0.13 meV per atom in nine of ten, but about one magnetic run in fifty ended in another state."}, "notes": ["The hull is built from a list of measured and predicted phases of these elements, in the same method. Most of those were relaxed by a learned potential and then loosely by DFT, which in a few left the potential's cell as it was.", "The formation energy leaves out zero-point energy, which matters with so much hydrogen.", "An organic compound can lie far above the hull and still keep, since its bonds change only over high barriers.", "The groups are judged by their atoms' distances, and leave out bonds to metals.", "A label such as Zn1 counts that element's sites, in the structure's order.", "Our list of phases has no other structure of this formula, so none was compared.", "The gap in r²SCAN+rVV10 is typically 20 to 30% too narrow, by our tests."], "structure": {"cell": {"a": 8.858, "b": 9.444, "c": 10.951, "alpha": 97.14, "beta": 111.55, "gamma": 96.44}, "sites": [["Zn", "1a", 0, 0, 0], ["Zn", "1c", 0, 0.5, 0], ["C", "2i", 0.0279, 0.2896, 0.6338], ["C", "2i", 0.1027, 0.128, 0.7906], ["C", "2i", 0.196, 0.0982, 0.6109], ["C", "2i", 0.2447, 0.3931, 0.369], ["C", "2i", 0.3315, 0.3921, 0.0568], ["C", "2i", 0.3522, 0.8925, 0.3259], ["C", "2i", 0.3846, 0.5348, 0.8003], ["C", "2i", 0.4924, 0.2042, 0.1176], ["O", "2i", 0.0192, 0.608, 0.8407], ["O", "2i", 0.0336, 0.7812, 0.696], ["O", "2i", 0.1265, 0.1855, 0.1631], ["O", "2i", 0.149, 0.6846, 0.1467], ["O", "2i", 0.2197, 0.9067, 0.071], ["O", "2i", 0.4237, 0.7495, 0.1413], ["N", "2i", 0.0982, 0.0923, 0.8873], ["N", "2i", 0.1096, 0.1703, 0.6848], ["N", "2i", 0.2047, 0.4272, 0.0044], ["N", "2i", 0.4751, 0.3557, 0.1094], ["H", "2i", 0.0085, 0.6542, 0.2915], ["H", "2i", 0.0795, 0.7527, 0.4582], ["H", "2i", 0.1136, 0.3642, 0.6118], ["H", "2i", 0.1193, 0.0808, 0.5047], ["H", "2i", 0.2184, 0.995, 0.6424], ["H", "2i", 0.3125, 0.1668, 0.6301], ["H", "2i", 0.2767, 0.5542, 0.821], ["H", "2i", 0.3633, 0.5445, 0.6971], ["H", "2i", 0.3844, 0.1329, 0.0435], ["H", "2i", 0.4108, 0.4274, 0.8169], ["H", "2i", 0.398, 0.8147, 0.9007], ["H", "2i", 0.4944, 0.8153, 0.783], ["S", "2i", 0.058, 0.2837, 0.2344], ["S", "2i", 0.2795, 0.7972, 0.1515], ["F", "2i", 0.2014, 0.4912, 0.4438], ["F", "2i", 0.2338, 0.9496, 0.3521], ["F", "2i", 0.3302, 0.3086, 0.4479], ["F", "2i", 0.3433, 0.4637, 0.3209], ["F", "2i", 0.4041, 0.7991, 0.408], ["F", "2i", 0.4774, 1, 0.3515]], "relaxed_in": "r²SCAN+rVV10", "before_relaxation": {"source": "a measured one from the Crystallography Open Database", "space_group": "P-1", "cell": {"a": 9.321, "b": 9.537, "c": 11.039, "alpha": 98.66, "beta": 113.15, "gamma": 92.34}, "sites": [["Zn", "1a", 0, 0, 0], ["Zn", "1c", 0, 0.5, 0], ["C", "2i", 0.0524, 0.2854, 0.6458], ["C", "2i", 0.1005, 0.1149, 0.7939], ["C", "2i", 0.2016, 0.0764, 0.6254], ["C", "2i", 0.2274, 0.3773, 0.372], ["C", "2i", 0.3201, 0.3755, 0.0568], ["C", "2i", 0.3449, 0.8762, 0.3256], ["C", "2i", 0.4019, 0.56, 0.8258], ["C", "2i", 0.482, 0.1851, 0.1164], ["O", "2i", 0.0132, 0.5962, 0.8397], ["O", "2i", 0.0455, 0.7656, 0.7071], ["O", "2i", 0.1102, 0.1842, 0.1603], ["O", "2i", 0.1447, 0.6824, 0.1444], ["O", "2i", 0.2106, 0.8997, 0.0772], ["O", "2i", 0.4008, 0.7294, 0.1356], ["N", "2i", 0.0926, 0.0831, 0.8867], ["N", "2i", 0.1088, 0.1518, 0.6872], ["N", "2i", 0.1983, 0.4132, 0.0104], ["N", "2i", 0.4606, 0.3343, 0.1063], ["H", "2i", 0.005, 0.676, 0.3037], ["H", "2i", 0.015, 0.7329, 0.4479], ["H", "2i", 0.1403, 0.3526, 0.662], ["H", "2i", 0.1476, 0.0631, 0.5297], ["H", "2i", 0.2172, 0.9851, 0.6524], ["H", "2i", 0.3016, 0.1311, 0.6532], ["H", "2i", 0.3224, 0.585, 0.8576], ["H", "2i", 0.3618, 0.5581, 0.731], ["H", "2i", 0.3828, 0.1276, 0.069], ["H", "2i", 0.4309, 0.4676, 0.8441], ["H", "2i", 0.446, 0.846, 0.9221], ["H", "2i", 0.4768, 0.8245, 0.7911], ["S", "2i", 0.0491, 0.2888, 0.2316], ["S", "2i", 0.2681, 0.786, 0.1513], ["F", "2i", 0.1921, 0.4817, 0.4474], ["F", "2i", 0.2334, 0.9338, 0.3567], ["F", "2i", 0.2965, 0.2853, 0.4501], ["F", "2i", 0.3286, 0.4339, 0.3321], ["F", "2i", 0.4046, 0.7846, 0.407], ["F", "2i", 0.4569, 0.9796, 0.3498]]}}, "values": {"formation_energy_eV_per_atom": -0.721, "energy_above_hull_meV_per_atom": 325, "cohesive_energy_eV_per_atom": 4.29, "band_gap_eV": 5.07, "gap_is_direct": true, "least_direct_gap_eV": 5.07, "density_g_per_cm3": 2.01, "volume_Å3_per_atom": 10.68, "magnetic_order": "none", "covalent_groups_of_non_metals_per_formula_unit": {"C3H6N2": 2, "CF3O3S": 2}, "dimensions_of_bonding": 1, "is_polar": false, "nearest_neighbours_Å": {"C–H": 1.08, "C–N": 1.16, "C–F": 1.33, "O–S": 1.44, "Zn–N": 1.98}, "neighbours": {"Zn1 and Zn2": "2 N at 1.98 to 2.00 Å and 4 O at 2.14 to 2.20 Å [ZnN₂O₄ octahedron, angles 86 to 94°]", "C1, C3, C7 and C8": "3 H at 1.08 to 1.09 Å and 1 N at 1.46 to 1.47 Å", "C2 and C5": "2 N at 1.16 to 1.29 Å (176 to 179° apart)", "C4 and C6": "3 F at 1.33 to 1.34 Å and 1 S at 1.85 Å", "O1, O3, O4 and O5": "1 S at 1.46 Å and 1 Zn at 2.14 to 2.20 Å (S–O–Zn 130 to 138°)", "O2 and O6": "1 S at 1.44 Å", "N1 and N3": "1 C at 1.16 Å and 1 Zn at 1.98 to 2.00 Å (C–N–Zn 154 to 157°)", "N2 and N4": "3 C (1 at 1.29 and 2 at 1.46 to 1.47 Å)", "H1, H2, H3, H4, H5, H6, H7, H8, H9, H10, H11 and H12": "1 C at 1.08 to 1.09 Å", "S1 and S2": "3 O at 1.44 to 1.46 Å and 1 C at 1.85 Å", "F1, F2, F3, F4, F5 and F6": "1 C at 1.33 to 1.34 Å"}, "lowest_mixture_of_other_formulas": [{"formula": "NH4HF2", "space_group": "Pmna", "share_of_atoms": 0.274, "formation_energy_eV_per_atom": -1.183, "structure_is_from": "the Materials Project"}, {"formula": "(NH4)2ZnF4", "space_group": "P2_1/c", "share_of_atoms": 0.256, "formation_energy_eV_per_atom": -1.304, "structure_is_by_analogy": true}, {"formula": "CO2", "space_group": "Pa-3", "share_of_atoms": 0.231, "formation_energy_eV_per_atom": -1.384, "structure_is_from": "the Materials Project"}, {"formula": "C", "share_of_atoms": 0.128}, {"formula": "S", "share_of_atoms": 0.051}, {"formula": "N2", "space_group": "P4_2/mnm", "share_of_atoms": 0.034, "formation_energy_eV_per_atom": -0.047, "structure_is_from": "the Materials Project"}, {"formula": "ZnF2", "space_group": "P4_2/mnm", "share_of_atoms": 0.026, "formation_energy_eV_per_atom": -2.619, "structure_is_from": "the Materials Project"}], "energy_above_that_mixture_meV_per_atom": 325}, "measured": ["Measured at 100 K: a = 9.321 Å, b = 9.537 Å, c = 11.039 Å, α = 98.66°, β = 113.15° and γ = 92.34° (Smirnov et al., Dalton transactions, 2014; COD 7032136). The relaxed volume is 6.0% smaller. In the measured cell, the relaxed fractional coordinates put the farthest atom 0.58 Å from its measured place."], "notes_on_the_results": {"notes": ["DFT reaches this structure both by itself and after a learned potential has taken the relaxation's first steps. No distortion of lower symmetry was looked for, except any that an order of spins or orbitals brings, so the crystal may be unstable against one.", "Its volume ends 6% smaller than in the measured structure from which it began. The calculation leaves out thermal and zero-point expansion.", "Through its 4 O and 2 N, each Zn shares corners with 4 S. Through its 3 O, each S shares corners with 2 Zn. That count leaves out C and F.", "The strongest bonds, judged by their lengths, form chains, and the shortest contact between those is H–H at 2.43 Å. Between atoms other than H it is F–F at 2.70 Å.", "The formation energy is relative to hcp Zn, graphite, O₂ molecules, N₂ molecules, H₂ molecules, orthorhombic S₈ and F₂ molecules.", "No moments survive from a start with parallel spins.", "The band gap is direct, at a point near k = (0.46, 0.13, −0.29). The valence bands are as high at the zone-boundary point k = (0.5, 0, 0), to within 0.01 eV. Here k is in the reciprocal axes of the conventional cell."]}, "run_times": {"relaxation_and_ground_state": ["The learned potential PET-MAD, first guess at the structure, which DFT may not use (78 atoms): 31 s on 4 vCPUs (Intel Xeon).", "r²SCAN+rVV10 single point, 2 runs (78 atoms, spin-polarised): 19 s (12 k-points) and 25 s (18 k-points) on 16 vCPUs (AMD EPYC).", "r²SCAN+rVV10 relaxation, 5 runs (78 atoms): from 15 s (12 k-points, 2 steps) to 76 s (18 k-points, 14 steps) on 16 vCPUs (AMD EPYC), summing to 3.1 min.", "r²SCAN+rVV10 single point with band energies, 2 runs (78 atoms, 18 k-points): 44 s (bands at 70 k-points) and 49 s (bands at 69 k-points) on 16 vCPUs (AMD EPYC).", "Together these used 89 vCPU-minutes."]}}